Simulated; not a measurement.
{"formula": "ErCl3", "space_group": "C2/m", "property": "band gap under pressure", "method": {"name": "r²SCAN+rVV10, from cells of slightly less and more volume with the shape and atoms relaxed, at 0 K", "program": "our DFT code", "known_error": "In our tests of r²SCAN on nine mostly stiff crystals without moments, the gap's dE/d ln V was on average 1.0 eV from the measured one and its dE/dP 7 meV per GPa, though a soft crystal's error per GPa can be many times that; none of those tests used our PAW files with 4f in the core."}, "notes": ["Its molecules, chains or layers are only weakly bound to one another, so the modulus, and any slope per GPa, is rough.", "With 4f held in the core, the band edges are those of the other electrons, and the real crystal may have a 4f level between them.", "The remaining notes are on the crystal's structure and ground state.", "A real form can lie above another if it is made at high pressure or temperature. DFT can also misrank two forms, as r²SCAN puts rutile above anatase, and hcp Co above bcc.", "Er is calculated as trivalent, with its 4f electrons held in the core, so their moment and levels are left out. Its PAW file is pslibrary's, regenerated with an added f projector that was set by agreement with VASP.", "The gap in r²SCAN+rVV10 is usually too narrow, but the 4f levels that are left out, above all Pr's and Tb's, can really lie inside a wide gap, and make the real one narrower still."], "structure": {"cell": {"a": 6.743, "b": 11.64, "c": 6.32, "beta": 110.66}, "sites": [["Er", "4g", 0, 0.1663, 0], ["Cl", "4i", 0.2205, 0, 0.2508], ["Cl", "8j", 0.2414, 0.1779, 0.7561]], "relaxed_in": "r²SCAN+rVV10", "starting_structure": "a measured one from the Crystallography Open Database"}, "values": {"gap_slope_with_pressure_meV_per_GPa": -331, "gap_slope_with_log_volume_eV": 4.19, "least_direct_gap_slope_with_log_volume_eV": 3.87, "hydrostatic_bulk_modulus_GPa": 12.7}, "ground_state": {"method": "r²SCAN+rVV10", "program": "our DFT code", "energy_above_hull_meV_per_atom": 12, "band_gap_eV": 5.18, "magnetic_order_without_4f_moments": "none"}, "notes_on_the_results": {"notes": ["With 2% less and more volume (steps of 0.02 in ln V), and the shape and atoms relaxed, the pressure changes by +0.28 and −0.23 GPa, which is a bulk modulus of 12.7 GPa. Each 1% of volume changes a by 0.21%, b by 0.20% and c by 0.51%, and the angles too.", "The r²SCAN+rVV10 gap changes by −86 meV when squeezed and by +81 meV when stretched, so dE/d ln V is 4.19 eV and dE/dP is −330.9 meV per GPa.", "The least direct gap changes by −79 meV when squeezed and by +76 meV when stretched, so its dE/d ln V is 3.87 eV and its dE/dP is −305.7 meV per GPa.", "The remaining notes are on the crystal's structure and ground state.", "The crystal lies 12 meV per atom above another structure of this formula, one built by analogy with a form of DyCl₃, in space group Cmcm."]}, "run_times": {"this_property": ["Our DFT code, r²SCAN+rVV10 relaxation in a fixed cell, 9 runs (8 atoms, 180 k-points): from 8 s (1 step) to 15 s (3 steps) on 16 vCPUs (AMD EPYC), summing to 1.8 min.", "Our DFT code, r²SCAN+rVV10 single point with band energies, 3 runs (8 atoms, 36 k-points, bands at 58 k-points): 12 s each on 4 vCPUs (AMD EPYC), summing to 36 s.", "Together these used 31 vCPU-minutes."]}}